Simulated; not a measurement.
{"material": "amorphous Ge₂Sc₂O₇ on 4H-SiC", "family": "amorphous insulators on GaN and silicon carbide", "design": {"channel": "4H-SiC", "host": "Ge", "guest": "Sc", "share": 0.5, "nitrogen": 0}, "what": "one periodic stack of amorphous Ge₂Sc₂O₇ and 4H-SiC(0001), with two interfaces", "formula": "Sc18C120Ge18H24O75Si120", "method": "Quenched from the melt with the learned potential PET-MAD, and partly relaxed in r²SCAN with the channel's inner planes held. The barriers use this stack's line-up, HSE06 edges for the channel, and dielectric-dependent PBE0 edges for the vibrating glass. The channel is two mirrored halves, whose backs are capped with hydrogen and face each other across a gap.", "check_against_measurements": {"summary": "Barriers for holes were compared with 18 photoemission values from three groups, mostly of simple oxides on GaN. A change of insulator within one group's values was 0.63 eV off, against 1.03 eV for predicting no change, but among the metal oxides alone it was hardly better than predicting no change. Barriers for electrons failed the same check (1.6 eV off, no better than no change), and oxynitrides, the interface's own dipole and the other properties are unchecked.", "properties": {"barrier for holes": {"bar": "missed, with an error in a change of 0.63 eV, where 0.5 was allowed and predicting no change gives 1.03", "least_change_taken_as_resolved": "0.65 eV"}}, "failed": {"barrier for electrons": "an error in a change of 1.63 eV, against a bar of 0.50 and 1.60 for predicting no change"}}, "known_limit": "Against 12 measured cases on GaN and SiC, ten of this method's conduction edges were within about 0.8 eV, as often high as low. MgO's was about 3 eV too low, and that of an oxide of Al and Ti 1.5 eV too high. So a change in the barrier for electrons between insulators was no better than predicting none.", "caveats": ["By our own rule, a cell is partly crystallised if its cations' strongest Bragg peak is over half a perfect crystal's. Glassy ones have 0.15 to 0.4 of it, and some lie between.", "The hybrid's gaps of these glasses can miss those of real films by about 2 eV either way. Silica's is 9.9 eV against a measured 8.9 (Afanas'ev and Stesmans, 2000), and MgO's barriers on GaN are 2.3 eV for holes and 0.1 for electrons, against a measured 1.2 and 2.8 (Supardan and colleagues, 2019)."], "quench_ps": 13.8, "partly_crystallised": false, "strongest_bragg_peak_of_the_cations": 0.219, "barriers_ev": {"electrons": 0.409, "holes": 2.443}, "r2scan_gap_at_one_k_point_ev": 2.583, "largest_force_left_ev_angstrom": 0.221, "structure_from_learned_potential": {"lattice_angstrom": [[9.228, 5.328, 0.0], [-9.228, 5.328, 0.0], [0.0, 0.0, 43.776]], "sites_fractional": [["Si", 0.9968, 0.5, 0.6271], ["Si", 0.1642, 0.836, 0.6258], ["Si", 0.9978, 0.0018, 0.6253], ["Si", 0.1667, 0.337, 0.628], ["Si", 0.3326, 0.6679, 0.6273], ["Si", 0.3357, 0.1656, 0.6285], ["Si", 0.5, 0.5046, 0.6271], ["Si", 0.6685, 0.8364, 0.6253], ["Si", 0.4962, 0.9985, 0.6277], ["Si", 0.6669, 0.3428, 0.6251], ["Si", 0.8359, 0.6721, 0.6252], ["Si", 0.8322, 0.1696, 0.625], ["C", 0.1649, 0.6672, 0.6124], ["C", 0.333, 0.0012, 0.6117], ["C", 0.1687, 0.169, 0.6134], ["C", 0.3328, 0.5022, 0.612], ["C", 0.4998, 0.834, 0.6119], ["C", 0.4969, 0.3349, 0.612], ["C", 0.6678, 0.6698, 0.6112], ["C", 0.8329, 0.0041, 0.6106], ["C", 0.6644, 0.1699, 0.6124], ["C", 0.8355, 0.5051, 0.6107], ["C", 0.9998, 0.8372, 0.6103], ["C", 0.9991, 0.3348, 0.6116], ["Si", 0.1663, 0.6665, 0.5692], ["Si", 0.3333, 0.0004, 0.569], ["Si", 0.1677, 0.1674, 0.5696], ["Si", 0.3332, 0.5004, 0.5692], ["Si", 0.4995, 0.8331, 0.569], ["Si", 0.4987, 0.3332, 0.5691], ["Si", 0.6666, 0.667, 0.5686], ["Si", 0.8333, 0.0007, 0.5682], ["Si", 0.6659, 0.167, 0.5691], ["Si", 0.8341, 0.5011, 0.5684], ["Si", 0.0, 0.8339, 0.5682], ["Si", 0.0001, 0.3337, 0.5689], ["C", 0.1667, 0.5, 0.5542], ["C", 0.3333, 0.8333, 0.5542], ["C", 0.1667, 1.0, 0.5542], ["C", 0.3333, 0.3333, 0.5542], ["C", 0.5, 0.6667, 0.5542], ["C", 0.5, 0.1667, 0.5542], ["C", 0.6667, 0.5, 0.5542], ["C", 0.8333, 0.8333, 0.5542], ["C", 0.6667, 1.0, 0.5542], ["C", 0.8333, 0.3333, 0.5542], ["C", 0.0, 0.6667, 0.5542], ["C", 0.0, 0.1667, 0.5542], ["Si", 0.1667, 0.5, 0.511], ["Si", 0.3333, 0.8333, 0.511], ["Si", 0.1667, 1.0, 0.511], ["Si", 0.3333, 0.3333, 0.511], ["Si", 0.5, 0.6667, 0.511], ["Si", 0.5, 0.1667, 0.511], ["Si", 0.6667, 0.5, 0.511], ["Si", 0.8333, 0.8333, 0.511], ["Si", 0.6667, 1.0, 0.511], ["Si", 0.8333, 0.3333, 0.511], ["Si", 0.0, 0.6667, 0.511], ["Si", 0.0, 0.1667, 0.511], ["C", 0.1667, 0.6667, 0.4966], ["C", 0.3333, 0.0, 0.4966], ["C", 0.1667, 0.1667, 0.4966], ["C", 0.3333, 0.5, 0.4966], ["C", 0.5, 0.8333, 0.4966], ["C", 0.5, 0.3333, 0.4966], ["C", 0.6667, 0.6667, 0.4966], ["C", 0.8333, 0.0, 0.4966], ["C", 0.6667, 0.1667, 0.4966], ["C", 0.8333, 0.5, 0.4966], ["C", 0.0, 0.8333, 0.4966], ["C", 0.0, 0.3333, 0.4966], ["Si", 0.1667, 0.6667, 0.4534], ["Si", 0.3333, 0.0, 0.4534], ["Si", 0.1667, 0.1667, 0.4534], ["Si", 0.3333, 0.5, 0.4534], ["Si", 0.5, 0.8333, 0.4534], ["Si", 0.5, 0.3333, 0.4534], ["Si", 0.6667, 0.6667, 0.4534], ["Si", 0.8333, 0.0, 0.4534], ["Si", 0.6667, 0.1667, 0.4534], ["Si", 0.8333, 0.5, 0.4534], ["Si", 0.0, 0.8333, 0.4534], ["Si", 0.0, 0.3333, 0.4534], ["C", 1.0, 0.5, 0.4392], ["C", 0.1667, 0.8333, 0.4392], ["C", 0.0, 0.0, 0.4392], ["C", 0.1667, 0.3333, 0.4392], ["C", 0.3333, 0.6667, 0.4392], ["C", 0.3333, 0.1667, 0.4392], ["C", 0.5, 0.5, 0.4392], ["C", 0.6667, 0.8333, 0.4392], ["C", 0.5, 1.0, 0.4392], ["C", 0.6667, 0.3333, 0.4392], ["C", 0.8333, 0.6667, 0.4392], ["C", 0.8333, 0.1667, 0.4392], ["Si", 1.0, 0.5, 0.3959], ["Si", 0.1667, 0.8333, 0.3959], ["Si", 0.0, 0.0, 0.3959], ["Si", 0.1667, 0.3333, 0.3959], ["Si", 0.3333, 0.6667, 0.3959], ["Si", 0.3333, 0.1667, 0.3959], ["Si", 0.5, 0.5, 0.3959], ["Si", 0.6667, 0.8333, 0.3959], ["Si", 0.5, 1.0, 0.3959], ["Si", 0.6667, 0.3333, 0.3959], ["Si", 0.8333, 0.6667, 0.3959], ["Si", 0.8333, 0.1667, 0.3959], ["C", 0.1667, 0.6667, 0.3815], ["C", 0.3333, 0.0, 0.3815], ["C", 0.1667, 0.1667, 0.3815], ["C", 0.3333, 0.5, 0.3815], ["C", 0.5, 0.8333, 0.3815], ["C", 0.5, 0.3333, 0.3815], ["C", 0.6667, 0.6667, 0.3815], ["C", 0.8333, 0.0, 0.3815], ["C", 0.6667, 0.1667, 0.3815], ["C", 0.8333, 0.5, 0.3815], ["C", 0.0, 0.8333, 0.3815], ["C", 0.0, 0.3333, 0.3815], ["H", 0.1667, 0.6667, 0.3571], ["H", 0.3333, 0.0, 0.3571], ["H", 0.1667, 0.1667, 0.3571], ["H", 0.3333, 0.5, 0.3571], ["H", 0.5, 0.8333, 0.3571], ["H", 0.5, 0.3333, 0.3571], ["H", 0.6667, 0.6667, 0.3571], ["H", 0.8333, 0.0, 0.3571], ["H", 0.6667, 0.1667, 0.3571], ["H", 0.8333, 0.5, 0.3571], ["H", 0.0, 0.8333, 0.3571], ["H", 0.0, 0.3333, 0.3571], ["Si", 0.0015, 0.5088, 0.0], ["Si", 0.1765, 0.843, 0.9983], ["Si", 0.9994, 0.0007, 0.9996], ["Si", 0.1685, 0.3381, 0.0006], ["Si", 0.336, 0.6721, 0.0005], ["Si", 0.3342, 0.1741, 0.9998], ["Si", 0.5036, 0.5038, 0.0013], ["Si", 0.662, 0.8301, 0.9999], ["Si", 0.5004, 0.0048, 0.9997], ["Si", 0.673, 0.3396, 0.9988], ["Si", 0.8357, 0.6707, 0.0], ["Si", 0.8351, 0.1665, 0.9988], ["C", 0.1695, 0.6722, 0.0139], ["C", 0.3364, 0.0081, 0.0145], ["C", 0.165, 0.1692, 0.0144], ["C", 0.3355, 0.5038, 0.0148], ["C", 0.5008, 0.8374, 0.0147], ["C", 0.5043, 0.3369, 0.0141], ["C", 0.6685, 0.6689, 0.015], ["C", 0.8316, 0.9988, 0.0137], ["C", 0.6703, 0.1706, 0.013], ["C", 0.8353, 0.5043, 0.0148], ["C", 0.0052, 0.8374, 0.0132], ["C", 0.0005, 0.3378, 0.0131], ["Si", 0.1671, 0.6679, 0.0573], ["Si", 0.3336, 0.0014, 0.0573], ["Si", 0.1661, 0.1667, 0.0574], ["Si", 0.3336, 0.5007, 0.0577], ["Si", 0.5002, 0.8341, 0.0575], ["Si", 0.5011, 0.3337, 0.0573], ["Si", 0.667, 0.667, 0.0577], ["Si", 0.8328, 0.9996, 0.0571], ["Si", 0.6673, 0.1674, 0.0568], ["Si", 0.8334, 0.5005, 0.0575], ["Si", 0.0014, 0.8342, 0.0569], ["Si", 0.9998, 0.334, 0.057], ["C", 0.1667, 0.5, 0.0718], ["C", 0.3333, 0.8333, 0.0718], ["C", 0.1667, 1.0, 0.0718], ["C", 0.3333, 0.3333, 0.0718], ["C", 0.5, 0.6667, 0.0718], ["C", 0.5, 0.1667, 0.0718], ["C", 0.6667, 0.5, 0.0718], ["C", 0.8333, 0.8333, 0.0718], ["C", 0.6667, 1.0, 0.0718], ["C", 0.8333, 0.3333, 0.0718], ["C", 0.0, 0.6667, 0.0718], ["C", 0.0, 0.1667, 0.0718], ["Si", 0.1667, 0.5, 0.115], ["Si", 0.3333, 0.8333, 0.115], ["Si", 0.1667, 1.0, 0.115], ["Si", 0.3333, 0.3333, 0.115], ["Si", 0.5, 0.6667, 0.115], ["Si", 0.5, 0.1667, 0.115], ["Si", 0.6667, 0.5, 0.115], ["Si", 0.8333, 0.8333, 0.115], ["Si", 0.6667, 1.0, 0.115], ["Si", 0.8333, 0.3333, 0.115], ["Si", 0.0, 0.6667, 0.115], ["Si", 0.0, 0.1667, 0.115], ["C", 0.1667, 0.6667, 0.1294], ["C", 0.3333, 0.0, 0.1294], ["C", 0.1667, 0.1667, 0.1294], ["C", 0.3333, 0.5, 0.1294], ["C", 0.5, 0.8333, 0.1294], ["C", 0.5, 0.3333, 0.1294], ["C", 0.6667, 0.6667, 0.1294], ["C", 0.8333, 0.0, 0.1294], ["C", 0.6667, 0.1667, 0.1294], ["C", 0.8333, 0.5, 0.1294], ["C", 0.0, 0.8333, 0.1294], ["C", 0.0, 0.3333, 0.1294], ["Si", 0.1667, 0.6667, 0.1726], ["Si", 0.3333, 0.0, 0.1726], ["Si", 0.1667, 0.1667, 0.1726], ["Si", 0.3333, 0.5, 0.1726], ["Si", 0.5, 0.8333, 0.1726], ["Si", 0.5, 0.3333, 0.1726], ["Si", 0.6667, 0.6667, 0.1726], ["Si", 0.8333, 0.0, 0.1726], ["Si", 0.6667, 0.1667, 0.1726], ["Si", 0.8333, 0.5, 0.1726], ["Si", 0.0, 0.8333, 0.1726], ["Si", 0.0, 0.3333, 0.1726], ["C", 1.0, 0.5, 0.1868], ["C", 0.1667, 0.8333, 0.1868], ["C", 0.0, 0.0, 0.1868], ["C", 0.1667, 0.3333, 0.1868], ["C", 0.3333, 0.6667, 0.1868], ["C", 0.3333, 0.1667, 0.1868], ["C", 0.5, 0.5, 0.1868], ["C", 0.6667, 0.8333, 0.1868], ["C", 0.5, 1.0, 0.1868], ["C", 0.6667, 0.3333, 0.1868], ["C", 0.8333, 0.6667, 0.1868], ["C", 0.8333, 0.1667, 0.1868], ["Si", 1.0, 0.5, 0.2301], ["Si", 0.1667, 0.8333, 0.2301], ["Si", 0.0, 0.0, 0.2301], ["Si", 0.1667, 0.3333, 0.2301], ["Si", 0.3333, 0.6667, 0.2301], ["Si", 0.3333, 0.1667, 0.2301], ["Si", 0.5, 0.5, 0.2301], ["Si", 0.6667, 0.8333, 0.2301], ["Si", 0.5, 1.0, 0.2301], ["Si", 0.6667, 0.3333, 0.2301], ["Si", 0.8333, 0.6667, 0.2301], ["Si", 0.8333, 0.1667, 0.2301], ["C", 0.1667, 0.6667, 0.2445], ["C", 0.3333, 0.0, 0.2445], ["C", 0.1667, 0.1667, 0.2445], ["C", 0.3333, 0.5, 0.2445], ["C", 0.5, 0.8333, 0.2445], ["C", 0.5, 0.3333, 0.2445], ["C", 0.6667, 0.6667, 0.2445], ["C", 0.8333, 0.0, 0.2445], ["C", 0.6667, 0.1667, 0.2445], ["C", 0.8333, 0.5, 0.2445], ["C", 0.0, 0.8333, 0.2445], ["C", 0.0, 0.3333, 0.2445], ["H", 0.1667, 0.6667, 0.2689], ["H", 0.3333, 0.0, 0.2689], ["H", 0.1667, 0.1667, 0.2689], ["H", 0.3333, 0.5, 0.2689], ["H", 0.5, 0.8333, 0.2689], ["H", 0.5, 0.3333, 0.2689], ["H", 0.6667, 0.6667, 0.2689], ["H", 0.8333, 0.0, 0.2689], ["H", 0.6667, 0.1667, 0.2689], ["H", 0.8333, 0.5, 0.2689], ["H", 0.0, 0.8333, 0.2689], ["H", 0.0, 0.3333, 0.2689], ["O", 0.736, 0.2683, 0.7615], ["Sc", 0.145, 0.5344, 0.9248], ["O", 0.7668, 0.7262, 0.7224], ["O", 0.4833, 0.8512, 0.9165], ["Sc", 0.7607, 0.1738, 0.8206], ["O", 0.813, 0.5724, 0.9096], ["O", 0.3299, 0.1983, 0.963], ["O", 0.2418, 0.121, 0.7243], ["O", 0.6481, 0.9721, 0.7112], ["O", 0.4518, 0.8924, 0.7775], ["O", 0.8108, 0.3883, 0.8239], ["Sc", 0.8561, 0.6692, 0.7578], ["O", 0.9891, 0.5604, 0.7677], ["O", 0.7146, 0.106, 0.8666], ["Sc", 0.9409, 0.2682, 0.8829], ["Sc", 0.6399, 0.8783, 0.8793], ["O", 0.6803, 0.811, 0.839], ["O", 0.2473, 0.288, 0.8004], ["O", 0.5162, 0.5202, 0.6633], ["Ge", 0.7924, 0.0073, 0.6854], ["O", 0.0055, 0.2968, 0.7744], ["O", 0.9876, 0.9942, 0.9616], ["O", 0.9789, 0.2527, 0.8363], ["Ge", 0.3403, 0.3576, 0.9451], ["O", 0.5645, 0.2226, 0.7105], ["O", 0.3434, 0.1587, 0.6658], ["Ge", 0.4252, 0.5249, 0.7402], ["Ge", 0.924, 0.3805, 0.7561], ["O", 0.1371, 0.4518, 0.883], ["O", 0.8447, 0.1597, 0.9612], ["Sc", 0.672, 0.5564, 0.6927], ["O", 0.7873, 0.8002, 0.7788], ["Ge", 0.3779, 0.104, 0.7018], ["Sc", 0.4615, 0.0274, 0.8651], ["O", 0.6738, 0.4788, 0.7745], ["Ge", 0.3557, 0.9062, 0.9352], ["O", 0.2384, 0.6671, 0.722], ["O", 0.9056, 0.0378, 0.717], ["O", 0.4849, 0.9866, 0.6641], ["Ge", 0.8124, 0.9055, 0.8113], ["O", 0.34, 0.6815, 0.9629], ["Sc", 0.3115, 0.4383, 0.879], ["O", 0.4514, 0.8479, 0.854], ["Sc", 0.1614, 0.4991, 0.6928], ["O", 0.0474, 0.1906, 0.9103], ["O", 0.0407, 0.6516, 0.8599], ["Sc", 0.071, 0.2194, 0.7393], ["O", 0.2236, 0.6708, 0.8024], ["O", 0.8454, 0.6843, 0.6625], ["O", 0.3783, 0.0433, 0.909], ["Ge", 0.9195, 0.0803, 0.9374], ["O", 0.2412, 0.961, 0.861], ["O", 0.1788, 0.3461, 0.9627], ["O", 0.9663, 0.3523, 0.7178], ["Sc", 0.4246, 0.7439, 0.8151], ["Ge", 0.8354, 0.4707, 0.9373], ["Ge", 0.163, 0.0052, 0.7568], ["O", 0.0563, 0.0727, 0.7694], ["O", 0.2029, 0.861, 0.9616], ["Ge", 0.4958, 0.7073, 0.9358], ["O", 0.4958, 0.0059, 0.9629], ["O", 0.1496, 0.8418, 0.6623], ["O", 0.9748, 0.9893, 0.6624], ["Sc", 0.7134, 0.8654, 0.7423], ["O", 0.6806, 0.8503, 0.6626], ["O", 0.8324, 0.6659, 0.9634], ["Ge", 0.4085, 0.4428, 0.8118], ["O", 0.8735, 0.6536, 0.8113], ["Sc", 0.43, 0.8291, 0.699], ["O", 0.0644, 0.8185, 0.7485], ["Ge", 0.0077, 0.8492, 0.6864], ["O", 0.0317, 0.8804, 0.9015], ["O", 0.7544, 0.0183, 0.7942], ["O", 0.6808, 0.3736, 0.6614], ["Sc", 0.8168, 0.7529, 0.9233], ["Ge", 0.4456, 0.0509, 0.7868], ["O", 0.536, 0.115, 0.8219], ["O", 0.5067, 0.7041, 0.7276], ["O", 0.9841, 0.482, 0.6643], ["Ge", 0.1217, 0.8001, 0.8824], ["O", 0.9869, 0.9991, 0.8282], ["Ge", 0.6159, 0.3363, 0.7453], ["O", 0.4952, 0.5031, 0.9634], ["O", 0.3418, 0.5322, 0.9217], ["O", 0.2531, 0.9645, 0.7864], ["O", 0.8243, 0.1638, 0.6634], ["O", 0.3257, 0.6674, 0.6644], ["Sc", 0.7919, 0.3295, 0.6911], ["O", 0.6906, 0.3526, 0.9613], ["O", 0.8047, 0.9495, 0.9116], ["O", 0.9114, 0.3839, 0.9151], ["Sc", 0.021, 0.5825, 0.819], ["O", 0.4496, 0.5645, 0.7809], ["O", 0.647, 0.8059, 0.9627], ["Sc", 0.2182, 0.7558, 0.7588], ["O", 0.5161, 0.4339, 0.7277], ["O", 0.3432, 0.9419, 0.719], ["Ge", 0.099, 0.189, 0.8262], ["O", 0.3804, 0.5473, 0.8388], ["O", 0.0, 0.5262, 0.9623], ["Ge", 0.7185, 0.481, 0.8134], ["O", 0.2062, 0.7446, 0.9112], ["O", 0.778, 0.473, 0.7209], ["O", 0.2125, 0.2291, 0.8589], ["O", 0.5465, 0.4215, 0.8298], ["O", 0.3516, 0.3047, 0.9082], ["O", 0.2482, 0.4154, 0.7277], ["Sc", 0.2081, 0.0939, 0.8938], ["O", 0.4657, 0.2026, 0.7673], ["O", 0.6069, 0.6924, 0.906], ["O", 0.1639, 0.3503, 0.6642]]}, "structure_after_r2scan": {"lattice_angstrom": [[9.228, 5.328, 0.0], [-9.228, 5.328, 0.0], [0.0, 0.0, 43.776]], "sites_fractional": [["Si", 0.9966, 0.4955, 0.6266], ["Si", 0.1592, 0.8308, 0.6268], ["Si", 0.9967, 0.9968, 0.6252], ["Si", 0.1653, 0.3311, 0.6274], ["Si", 0.3306, 0.6632, 0.6268], ["Si", 0.3361, 0.1633, 0.628], ["Si", 0.4977, 0.4997, 0.6264], ["Si", 0.666, 0.8327, 0.6257], ["Si", 0.4923, 0.9957, 0.628], ["Si", 0.6658, 0.3383, 0.6248], ["Si", 0.8304, 0.6636, 0.6213], ["Si", 0.831, 0.1645, 0.6252], ["C", 0.1634, 0.6653, 0.6131], ["C", 0.3284, 0.9952, 0.6123], ["C", 0.1667, 0.1636, 0.6136], ["C", 0.3308, 0.4981, 0.6119], ["C", 0.4981, 0.8321, 0.6128], ["C", 0.4967, 0.332, 0.6117], ["C", 0.6639, 0.6665, 0.6107], ["C", 0.832, 0.9995, 0.6115], ["C", 0.6625, 0.1652, 0.6132], ["C", 0.8341, 0.4987, 0.6099], ["C", 0.9979, 0.833, 0.6103], ["C", 0.9977, 0.3302, 0.6118], ["Si", 0.166, 0.6665, 0.5692], ["Si", 0.3323, 0.9988, 0.569], ["Si", 0.1672, 0.1663, 0.5694], ["Si", 0.3329, 0.4995, 0.569], ["Si", 0.4994, 0.833, 0.5691], ["Si", 0.4988, 0.3329, 0.5688], ["Si", 0.6653, 0.6666, 0.568], ["Si", 0.8333, 0.0001, 0.5682], ["Si", 0.6655, 0.1662, 0.5691], ["Si", 0.8339, 0.4993, 0.5677], ["Si", 0.0006, 0.8339, 0.5678], ["Si", 0.9997, 0.3329, 0.5687], ["C", 0.1667, 0.5, 0.5542], ["C", 0.3333, 0.8333, 0.5542], ["C", 0.1667, 1.0, 0.5542], ["C", 0.3333, 0.3333, 0.5542], ["C", 0.5, 0.6667, 0.5542], ["C", 0.5, 0.1667, 0.5542], ["C", 0.6667, 0.5, 0.5542], ["C", 0.8333, 0.8333, 0.5542], ["C", 0.6667, 1.0, 0.5542], ["C", 0.8333, 0.3333, 0.5542], ["C", 0.0, 0.6667, 0.5542], ["C", 0.0, 0.1667, 0.5542], ["Si", 0.1667, 0.5, 0.511], ["Si", 0.3333, 0.8333, 0.511], ["Si", 0.1667, 1.0, 0.511], ["Si", 0.3333, 0.3333, 0.511], ["Si", 0.5, 0.6667, 0.511], ["Si", 0.5, 0.1667, 0.511], ["Si", 0.6667, 0.5, 0.511], ["Si", 0.8333, 0.8333, 0.511], ["Si", 0.6667, 1.0, 0.511], ["Si", 0.8333, 0.3333, 0.511], ["Si", 0.0, 0.6667, 0.511], ["Si", 0.0, 0.1667, 0.511], ["C", 0.1667, 0.6667, 0.4966], ["C", 0.3333, 0.0, 0.4966], ["C", 0.1667, 0.1667, 0.4966], ["C", 0.3333, 0.5, 0.4966], ["C", 0.5, 0.8333, 0.4966], ["C", 0.5, 0.3333, 0.4966], ["C", 0.6667, 0.6667, 0.4966], ["C", 0.8333, 0.0, 0.4966], ["C", 0.6667, 0.1667, 0.4966], ["C", 0.8333, 0.5, 0.4966], ["C", 0.0, 0.8333, 0.4966], ["C", 0.0, 0.3333, 0.4966], ["Si", 0.1667, 0.6667, 0.4534], ["Si", 0.3333, 0.0, 0.4534], ["Si", 0.1667, 0.1667, 0.4534], ["Si", 0.3333, 0.5, 0.4534], ["Si", 0.5, 0.8333, 0.4534], ["Si", 0.5, 0.3333, 0.4534], ["Si", 0.6667, 0.6667, 0.4534], ["Si", 0.8333, 0.0, 0.4534], ["Si", 0.6667, 0.1667, 0.4534], ["Si", 0.8333, 0.5, 0.4534], ["Si", 0.0, 0.8333, 0.4534], ["Si", 0.0, 0.3333, 0.4534], ["C", 1.0, 0.5, 0.4392], ["C", 0.1667, 0.8333, 0.4392], ["C", 0.0, 0.0, 0.4392], ["C", 0.1667, 0.3333, 0.4392], ["C", 0.3333, 0.6667, 0.4392], ["C", 0.3333, 0.1667, 0.4392], ["C", 0.5, 0.5, 0.4392], ["C", 0.6667, 0.8333, 0.4392], ["C", 0.5, 1.0, 0.4392], ["C", 0.6667, 0.3333, 0.4392], ["C", 0.8333, 0.6667, 0.4392], ["C", 0.8333, 0.1667, 0.4392], ["Si", 1.0, 0.5, 0.3959], ["Si", 0.1667, 0.8333, 0.3959], ["Si", 0.0, 0.0, 0.3959], ["Si", 0.1667, 0.3333, 0.3959], ["Si", 0.3333, 0.6667, 0.3959], ["Si", 0.3333, 0.1667, 0.3959], ["Si", 0.5, 0.5, 0.3959], ["Si", 0.6667, 0.8333, 0.3959], ["Si", 0.5, 1.0, 0.3959], ["Si", 0.6667, 0.3333, 0.3959], ["Si", 0.8333, 0.6667, 0.3959], ["Si", 0.8333, 0.1667, 0.3959], ["C", 0.1667, 0.6667, 0.3815], ["C", 0.3333, 0.0, 0.3815], ["C", 0.1667, 0.1667, 0.3815], ["C", 0.3333, 0.5, 0.3815], ["C", 0.5, 0.8333, 0.3815], ["C", 0.5, 0.3333, 0.3815], ["C", 0.6667, 0.6667, 0.3815], ["C", 0.8333, 0.0, 0.3815], ["C", 0.6667, 0.1667, 0.3815], ["C", 0.8333, 0.5, 0.3815], ["C", 0.0, 0.8333, 0.3815], ["C", 0.0, 0.3333, 0.3815], ["H", 0.1667, 0.6667, 0.3571], ["H", 0.3333, 0.0, 0.3571], ["H", 0.1667, 0.1667, 0.3571], ["H", 0.3333, 0.5, 0.3571], ["H", 0.5, 0.8333, 0.3571], ["H", 0.5, 0.3333, 0.3571], ["H", 0.6667, 0.6667, 0.3571], ["H", 0.8333, 0.0, 0.3571], ["H", 0.6667, 0.1667, 0.3571], ["H", 0.8333, 0.5, 0.3571], ["H", 0.0, 0.8333, 0.3571], ["H", 0.0, 0.3333, 0.3571], ["Si", 0.0016, 0.5047, 0.0001], ["Si", 0.177, 0.8393, 0.9982], ["Si", 0.0004, 0.9979, 0.0002], ["Si", 0.1693, 0.3359, 0.0008], ["Si", 0.3367, 0.6688, 0.0004], ["Si", 0.3347, 0.1707, 0.0002], ["Si", 0.5043, 0.5014, 0.0016], ["Si", 0.6627, 0.8275, 0.0001], ["Si", 0.5013, 0.0012, 0.9998], ["Si", 0.6734, 0.3362, 0.999], ["Si", 0.8364, 0.6689, 0.0003], ["Si", 0.8355, 0.1628, 0.9991], ["C", 0.1697, 0.6688, 0.0136], ["C", 0.337, 0.0051, 0.0143], ["C", 0.1657, 0.1672, 0.0145], ["C", 0.3362, 0.5016, 0.0149], ["C", 0.5011, 0.8344, 0.0147], ["C", 0.505, 0.3345, 0.014], ["C", 0.669, 0.6666, 0.0151], ["C", 0.8323, 0.9962, 0.0139], ["C", 0.6707, 0.1677, 0.013], ["C", 0.8359, 0.5019, 0.0146], ["C", 0.0064, 0.835, 0.0134], ["C", 0.0008, 0.3348, 0.0131], ["Si", 0.1671, 0.6672, 0.0571], ["Si", 0.3336, 0.0009, 0.0572], ["Si", 0.1661, 0.1663, 0.0575], ["Si", 0.3337, 0.5005, 0.0578], ["Si", 0.5001, 0.8334, 0.0575], ["Si", 0.5013, 0.3333, 0.0573], ["Si", 0.6669, 0.6665, 0.0578], ["Si", 0.8326, 0.9989, 0.0572], ["Si", 0.6673, 0.1668, 0.0569], ["Si", 0.8336, 0.5001, 0.0575], ["Si", 0.0018, 0.8338, 0.057], ["Si", 0.9999, 0.3335, 0.0571], ["C", 0.1667, 0.5, 0.0718], ["C", 0.3333, 0.8333, 0.0718], ["C", 0.1667, 1.0, 0.0718], ["C", 0.3333, 0.3333, 0.0718], ["C", 0.5, 0.6667, 0.0718], ["C", 0.5, 0.1667, 0.0718], ["C", 0.6667, 0.5, 0.0718], ["C", 0.8333, 0.8333, 0.0718], ["C", 0.6667, 1.0, 0.0718], ["C", 0.8333, 0.3333, 0.0718], ["C", 0.0, 0.6667, 0.0718], ["C", 0.0, 0.1667, 0.0718], ["Si", 0.1667, 0.5, 0.115], ["Si", 0.3333, 0.8333, 0.115], ["Si", 0.1667, 1.0, 0.115], ["Si", 0.3333, 0.3333, 0.115], ["Si", 0.5, 0.6667, 0.115], ["Si", 0.5, 0.1667, 0.115], ["Si", 0.6667, 0.5, 0.115], ["Si", 0.8333, 0.8333, 0.115], ["Si", 0.6667, 1.0, 0.115], ["Si", 0.8333, 0.3333, 0.115], ["Si", 0.0, 0.6667, 0.115], ["Si", 0.0, 0.1667, 0.115], ["C", 0.1667, 0.6667, 0.1294], ["C", 0.3333, 0.0, 0.1294], ["C", 0.1667, 0.1667, 0.1294], ["C", 0.3333, 0.5, 0.1294], ["C", 0.5, 0.8333, 0.1294], ["C", 0.5, 0.3333, 0.1294], ["C", 0.6667, 0.6667, 0.1294], ["C", 0.8333, 0.0, 0.1294], ["C", 0.6667, 0.1667, 0.1294], ["C", 0.8333, 0.5, 0.1294], ["C", 0.0, 0.8333, 0.1294], ["C", 0.0, 0.3333, 0.1294], ["Si", 0.1667, 0.6667, 0.1726], ["Si", 0.3333, 0.0, 0.1726], ["Si", 0.1667, 0.1667, 0.1726], ["Si", 0.3333, 0.5, 0.1726], ["Si", 0.5, 0.8333, 0.1726], ["Si", 0.5, 0.3333, 0.1726], ["Si", 0.6667, 0.6667, 0.1726], ["Si", 0.8333, 0.0, 0.1726], ["Si", 0.6667, 0.1667, 0.1726], ["Si", 0.8333, 0.5, 0.1726], ["Si", 0.0, 0.8333, 0.1726], ["Si", 0.0, 0.3333, 0.1726], ["C", 1.0, 0.5, 0.1868], ["C", 0.1667, 0.8333, 0.1868], ["C", 0.0, 0.0, 0.1868], ["C", 0.1667, 0.3333, 0.1868], ["C", 0.3333, 0.6667, 0.1868], ["C", 0.3333, 0.1667, 0.1868], ["C", 0.5, 0.5, 0.1868], ["C", 0.6667, 0.8333, 0.1868], ["C", 0.5, 1.0, 0.1868], ["C", 0.6667, 0.3333, 0.1868], ["C", 0.8333, 0.6667, 0.1868], ["C", 0.8333, 0.1667, 0.1868], ["Si", 1.0, 0.5, 0.2301], ["Si", 0.1667, 0.8333, 0.2301], ["Si", 0.0, 0.0, 0.2301], ["Si", 0.1667, 0.3333, 0.2301], ["Si", 0.3333, 0.6667, 0.2301], ["Si", 0.3333, 0.1667, 0.2301], ["Si", 0.5, 0.5, 0.2301], ["Si", 0.6667, 0.8333, 0.2301], ["Si", 0.5, 1.0, 0.2301], ["Si", 0.6667, 0.3333, 0.2301], ["Si", 0.8333, 0.6667, 0.2301], ["Si", 0.8333, 0.1667, 0.2301], ["C", 0.1667, 0.6667, 0.2445], ["C", 0.3333, 0.0, 0.2445], ["C", 0.1667, 0.1667, 0.2445], ["C", 0.3333, 0.5, 0.2445], ["C", 0.5, 0.8333, 0.2445], ["C", 0.5, 0.3333, 0.2445], ["C", 0.6667, 0.6667, 0.2445], ["C", 0.8333, 0.0, 0.2445], ["C", 0.6667, 0.1667, 0.2445], ["C", 0.8333, 0.5, 0.2445], ["C", 0.0, 0.8333, 0.2445], ["C", 0.0, 0.3333, 0.2445], ["H", 0.1667, 0.6667, 0.2689], ["H", 0.3333, 0.0, 0.2689], ["H", 0.1667, 0.1667, 0.2689], ["H", 0.3333, 0.5, 0.2689], ["H", 0.5, 0.8333, 0.2689], ["H", 0.5, 0.3333, 0.2689], ["H", 0.6667, 0.6667, 0.2689], ["H", 0.8333, 0.0, 0.2689], ["H", 0.6667, 0.1667, 0.2689], ["H", 0.8333, 0.5, 0.2689], ["H", 0.0, 0.8333, 0.2689], ["H", 0.0, 0.3333, 0.2689], ["O", 0.7501, 0.25, 0.7599], ["Sc", 0.146, 0.5148, 0.9253], ["O", 0.8543, 0.7411, 0.7118], ["O", 0.4887, 0.8395, 0.9161], ["Sc", 0.772, 0.1556, 0.8213], ["O", 0.8201, 0.5608, 0.9103], ["O", 0.3299, 0.1933, 0.9633], ["O", 0.2591, 0.0922, 0.7193], ["O", 0.6467, 0.9708, 0.7124], ["O", 0.4925, 0.8798, 0.7744], ["O", 0.8261, 0.3738, 0.8226], ["Sc", 0.8739, 0.6542, 0.7542], ["O", 0.0033, 0.5434, 0.7671], ["O", 0.7198, 0.0865, 0.8659], ["Sc", 0.9454, 0.2508, 0.8829], ["Sc", 0.6498, 0.8594, 0.8789], ["O", 0.6884, 0.7918, 0.836], ["O", 0.2571, 0.2613, 0.8013], ["O", 0.5151, 0.5124, 0.663], ["Ge", 0.7894, 0.9996, 0.6874], ["O", 0.023, 0.2796, 0.7731], ["O", 0.9908, 0.9897, 0.9622], ["O", 0.9846, 0.2203, 0.8365], ["Ge", 0.3415, 0.3513, 0.9453], ["O", 0.5783, 0.2082, 0.7089], ["O", 0.3547, 0.1566, 0.6648], ["Ge", 0.441, 0.5162, 0.7397], ["Ge", 0.939, 0.3624, 0.7557], ["O", 0.1384, 0.4349, 0.8823], ["O", 0.8449, 0.1521, 0.9614], ["Sc", 0.6676, 0.5245, 0.6892], ["O", 0.7907, 0.7846, 0.7729], ["Ge", 0.3988, 0.0749, 0.6962], ["Sc", 0.467, 0.001, 0.8648], ["O", 0.693, 0.4633, 0.7728], ["Ge", 0.3594, 0.8893, 0.9359], ["O", 0.2657, 0.6457, 0.7229], ["O", 0.9015, 0.0307, 0.7191], ["O", 0.4736, 0.9839, 0.6655], ["Ge", 0.8247, 0.8768, 0.8084], ["O", 0.3421, 0.6742, 0.9624], ["Sc", 0.3101, 0.4165, 0.8791], ["O", 0.4622, 0.8226, 0.8542], ["Sc", 0.1701, 0.4835, 0.692], ["O", 0.0519, 0.1865, 0.912], ["O", 0.0415, 0.6319, 0.8598], ["Sc", 0.0901, 0.2012, 0.7388], ["O", 0.2416, 0.6638, 0.8024], ["O", 0.8354, 0.6651, 0.6588], ["O", 0.3847, 0.027, 0.909], ["Ge", 0.9205, 0.0724, 0.9381], ["O", 0.2501, 0.9369, 0.8607], ["O", 0.1819, 0.346, 0.9627], ["O", 0.979, 0.3443, 0.7168], ["Sc", 0.4385, 0.7181, 0.8159], ["Ge", 0.8366, 0.4513, 0.9368], ["Ge", 0.189, 0.9849, 0.7523], ["O", 0.0846, 0.0532, 0.7661], ["O", 0.2054, 0.8529, 0.9613], ["Ge", 0.5009, 0.6964, 0.936], ["O", 0.4982, 0.9965, 0.963], ["O", 0.1316, 0.8312, 0.6653], ["O", 0.9699, 0.9702, 0.6637], ["Sc", 0.6982, 0.8965, 0.7505], ["O", 0.6753, 0.8458, 0.6638], ["O", 0.8345, 0.6671, 0.9638], ["Ge", 0.4175, 0.4185, 0.8113], ["O", 0.8845, 0.6429, 0.8095], ["Sc", 0.4412, 0.8056, 0.6988], ["O", 0.0826, 0.7966, 0.7448], ["Ge", 0.9688, 0.8145, 0.6804], ["O", 0.0414, 0.8671, 0.9015], ["O", 0.7759, 0.0044, 0.793], ["O", 0.6842, 0.3694, 0.6615], ["Sc", 0.8265, 0.7432, 0.9235], ["Ge", 0.4677, 0.0311, 0.784], ["O", 0.5456, 0.0845, 0.8205], ["O", 0.5415, 0.6975, 0.7275], ["O", 0.9889, 0.4784, 0.6642], ["Ge", 0.1257, 0.7803, 0.8825], ["O", 0.9991, 0.9703, 0.8249], ["Ge", 0.6286, 0.3182, 0.7439], ["O", 0.4956, 0.5001, 0.9634], ["O", 0.3463, 0.5217, 0.9208], ["O", 0.2757, 0.9378, 0.7823], ["O", 0.8249, 0.1547, 0.6642], ["O", 0.3253, 0.6581, 0.6641], ["Sc", 0.8088, 0.3263, 0.6897], ["O", 0.6904, 0.3448, 0.9613], ["O", 0.8135, 0.9416, 0.9112], ["O", 0.9104, 0.3641, 0.9147], ["Sc", 0.0358, 0.5754, 0.8184], ["O", 0.4562, 0.5428, 0.7808], ["O", 0.6478, 0.8026, 0.9628], ["Sc", 0.231, 0.7338, 0.7579], ["O", 0.5379, 0.4306, 0.7274], ["O", 0.3615, 0.921, 0.7193], ["Ge", 0.1081, 0.1607, 0.8268], ["O", 0.3886, 0.522, 0.8386], ["O", 0.9993, 0.5143, 0.9618], ["Ge", 0.7333, 0.466, 0.8116], ["O", 0.2084, 0.7262, 0.9118], ["O", 0.7895, 0.4619, 0.7201], ["O", 0.2158, 0.2021, 0.86], ["O", 0.5608, 0.4029, 0.828], ["O", 0.3544, 0.2917, 0.9089], ["O", 0.2657, 0.3993, 0.7268], ["Sc", 0.2236, 0.076, 0.8954], ["O", 0.4815, 0.1854, 0.7666], ["O", 0.6151, 0.6823, 0.9066], ["O", 0.1622, 0.3344, 0.664]]}, "definitions": "The barrier for holes is the channel's valence edge less the insulator's, and that for electrons is the insulator's conduction edge less the channel's. By our own rule, the glass's valence edge passes over one filled level for every 20 anions, which in oxides usually puts it 0.2 to 0.7 eV under the highest, and with nitrogen can put it further. Its conduction edge passes over up to as many empty levels that are spread over fewer than ten atoms.", "run_times": ["r²SCAN and HSE06 on the channel's crystal (8 atoms): 8 s on 16 vCPUs (Intel Xeon).", "melt, quench and vibrations of the glass with PET-MAD, 6 runs (110 atoms): 2,510 to 2,590 s each on 4 vCPUs (AMD EPYC).", "r²SCAN relaxation of the glass in the DFT code, 6 runs (110 atoms): 174 to 908 s each on 16 vCPUs (AMD EPYC, Intel Xeon).", "levels of the glass in the DFT code, once with HSE06 and twice with dielectric-dependent PBE0, 6 runs (110 atoms): 329 to 1,428 s each on 16 vCPUs (AMD EPYC).", "melt and quench of the insulator on the channel with PET-MAD, 10 runs (279 atoms): 670 to 2,472 s each on 16 vCPUs (AMD EPYC, Intel Xeon).", "r²SCAN relaxation of the stack in the DFT code, 10 runs (375 atoms): 186 to 394 s each on 16 vCPUs (AMD EPYC, Intel Xeon)."]}